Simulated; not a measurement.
{"formula": "YBi(AsO4)2", "space_group": "I-4m2", "property": "Seebeck coefficient against doping and temperature", "of": {"carriers": "holes"}, "method": {"name": "Boltzmann equation at a constant relaxation time, on HSE06's bands with spin–orbit coupling, as our own script fitted them to its levels and r²SCAN's", "program": "The DFT code and BoltzTraP2 26.3.1", "known_error": "In our only tests with gaps over 1 eV in r²SCAN, on three oxides and TiCoSb, whose gaps reach 2.2 eV, it fell short of all 14 measured coefficients, typically by a third."}, "notes": ["BoltzTraP2 interpolated the bands from 204 k-points that symmetry leaves distinct, and misses further points near the edges by about 1 meV.", "Each mass is that of one parabolic band with as many holes and the same conductivity or Seebeck coefficient.", "While one sign of carrier conducts, the coefficient depends on how the relaxation time changes with energy, and not on its length. The second set of values has scattering in proportion to the density of states, which in doped crystals missed measurements by more, nearly always falling short, and sometimes had the wrong sign.", "The highest power factor is sought among the dopings of 10¹⁷ to 10²¹ per cm³ that give the coefficient the carriers' own sign, and leave the Fermi level within 0.5 eV of the gap.", "Doping only moves the Fermi level in the static crystal's bands, which is crude at 10²¹ per cm³. Phonon drag and polarons are left out, and whether the crystal can be so doped or so heated isn't calculated.", "The remaining notes are on the crystal's structure and ground state.", "With spin–orbit coupling a gap in r²SCAN is usually too narrow, so it needn't be nearer the real one than the gap without."], "caution": "Some of these results are doubtful; see the notes after them.", "structure": {"cell": {"a": 7.176, "c": 6.371}, "sites": [["Y", "2a", 0, 0, 0], ["Bi", "2c", 0, 0.5, 0.25], ["As", "2b", 0, 0, 0.5], ["As", "2d", 0, 0.5, 0.75], ["O", "8i", 0.1764, 0, 0.676], ["O", "8i", 0.3171, 0, 0.0825]], "relaxed_in": "r²SCAN", "starting_structure": "a calculated one, made by putting other elements into a structure from the Materials Project or the Crystallography Open Database and relaxing it with the learned potential PET-OMat"}, "values": {"net_doping_per_cm3": [1e+18, 1e+19, 1e+20, 1e+21], "seebeck_coefficient_microvolt_per_K": {"300 K": [569, 372, 188, 44], "600 K": [654, 456, 260, 83], "900 K": [696, 498, 301, 114]}, "seebeck_coefficient_with_scattering_by_density_of_states_microvolt_per_K": {"300 K": [504, 309, 137, 33], "600 K": [609, 411, 221, 61], "900 K": [658, 460, 265, 84]}, "seebeck_coefficient_by_axis_microvolt_per_K": {"a": {"300 K": [571, 374, 189, 44], "600 K": [655, 457, 261, 84], "900 K": [697, 499, 301, 114]}, "c": {"300 K": [509, 312, 119, -16], "600 K": [572, 374, 176, 0], "900 K": [612, 414, 216, 39]}}, "conductivity_over_relaxation_time_1e18_per_ohm_m_s": {"300 K": [0.041, 0.41, 4.0, 33], "600 K": [0.037, 0.37, 3.7, 31], "900 K": [0.034, 0.34, 3.3, 29]}, "conductivity_over_relaxation_time_by_axis_1e18_per_ohm_m_s": {"a": {"300 K": [0.06, 0.6, 5.9, 49], "600 K": [0.055, 0.55, 5.4, 47], "900 K": [0.05, 0.5, 4.9, 43]}, "c": {"300 K": [0.0032, 0.031, 0.24, 0.41], "600 K": [0.0016, 0.016, 0.13, 0.39], "900 K": [0.00097, 0.0096, 0.086, 0.35]}}, "fermi_level_below_the_valence_band_top_eV": {"300 K": [-0.1, -0.04, 0.03, 0.19], "600 K": [-0.27, -0.15, -0.02, 0.18], "900 K": [-0.45, -0.27, -0.09, 0.16]}, "conductivity_mass_in_electron_masses": {"300 K": [0.68, 0.68, 0.7, 0.85], "600 K": [0.76, 0.76, 0.77, 0.9], "900 K": [0.83, 0.83, 0.85, 0.97]}, "seebeck_mass_in_electron_masses": {"300 K": [1.8, 1.8, 1.9, 1.5], "600 K": [1.7, 1.7, 1.7, 1.5], "900 K": [1.6, 1.6, 1.6, 1.4]}, "highest_power_factor_over_relaxation_time_1e10_W_per_m_K2_s": {"300 K": 15, "600 K": 31, "900 K": 44}, "doping_at_that_power_factor_per_cm3": {"300 K": 2e+20, "600 K": 3e+20, "900 K": 5e+20}, "seebeck_coefficient_at_that_power_factor_microvolt_per_K": {"300 K": 144, "600 K": 167, "900 K": 173}, "gap_of_these_bands_eV": 4.09}, "ground_state": {"method": "r²SCAN", "program": "dft", "energy_above_hull_meV_per_atom": 13, "magnetic_order": "none"}, "notes_on_the_results": {"notes": ["The bands are r²SCAN's, corrected by a fit to HSE06's own levels at 37 k-points. Near the edges the fit misses a point that is left out of it by about 1 meV, on average.", "The bands have a gap of 4.09 eV, against a gap of 3.33 eV in r²SCAN with spin–orbit coupling.", "Within 0.3 eV of their top, the valence bands have maxima at the zone-boundary point k = (0.5, 0.5, 0) (2 valleys). Here k is in the reciprocal axes of the conventional cell. Valleys with a barrier of under 15 meV between them count as one.", "The values without an axis are for grains of all orientations side by side. It can conduct under 5% as well along c as it does at best, so the coefficient there is of little use.", "The remaining notes are on the crystal's structure and ground state.", "Without spin–orbit coupling, a wide gap in r²SCAN of an oxide of Bi is typically within about 10% of the measured edge of absorption."]}, "run_times": {"this_property": ["r²SCAN+SOC single point with band energies, 5 runs (12 atoms, 4×4×4 k-mesh): from 10 s (bands at 9 k-points) to 67 s (bands at 97 k-points) on 16 vCPUs, summing to 2.0 min.", "r²SCAN+SOC single point with band energies (12 atoms, 4×4×4 k-mesh, bands at 6 k-points): 15 s on 4 vCPUs (AMD EPYC).", "Gaussian-process model of a hybrid's correction to the bands, 3 runs: 1 to 2 s each on 4 vCPUs (Intel Xeon), summing to 4 s.", "HSE06+SOC single point with band energies, 2 runs (12 atoms, 3×3×3 k-mesh, light settings): 81 s (bands at 13 k-points) and 95 s (bands at 18 k-points) on 16 vCPUs.", "BoltzTraP2, band interpolation and Boltzmann transport (12 atoms, 4 bands, 204 irreducible k-points): 4 s on 4 vCPUs (Intel Xeon).", "BoltzTraP2, band interpolation and search for valleys (12 atoms, 4 bands, 204 irreducible k-points): 3 s on 4 vCPUs (Intel Xeon).", "Together these used 81 vCPU-minutes."]}}